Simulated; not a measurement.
{"formula": "Bi2Te3", "space_group": "C2/m", "property": "phonon-limited carrier mobility", "of": {"carriers": "holes"}, "method": {"name": "An attempt at the Boltzmann equation with all phonons and electron–phonon matrix elements in PBEsol at the structure given", "program": "ABINIT 10.8.3"}, "notes": ["The remaining notes are on the crystal's structure and ground state.", "Without spin–orbit coupling, the gap in r²SCAN+rVV10 of a compound of Pb, Bi or Po can be far wider than the real one, as it is in PbTe and Bi₂Te₃.", "With spin–orbit coupling a gap in r²SCAN+rVV10 is usually too narrow, so it needn't be nearer the real one than the gap without."], "caution": "Some of these results are doubtful; see the notes after them.", "structure": {"cell": {"a": 15.744, "b": 4.322, "c": 10.213, "beta": 94.43}, "sites": [["Bi", "4i", 0.0222, 0, 0.2892], ["Bi", "4i", 0.232, 0, 0.6937], ["Te", "4i", 0.1734, 0, 0.1362], ["Te", "4i", 0.3641, 0, 0.5046], ["Te", "4i", 0.4287, 0, 0.1385]], "relaxed_in": "r²SCAN+rVV10", "starting_structure": "a calculated one from the Materials Cloud three-dimensional crystals database, as copied in the data set Massive Atomic Diversity"}, "values": {"drift_mobility_300K_cm2_per_V_s": null}, "ground_state": {"method": "r²SCAN+rVV10", "program": "our DFT code", "energy_above_hull_meV_per_atom": 66, "magnetic_order": "none"}, "notes_on_the_results": {"notes": ["No value is given, since we calculate the scattering in PBEsol, in which this crystal's valence and conduction bands overlap or lie under 0.1 eV apart, or else meet once spin–orbit coupling is added.", "The remaining notes are on the crystal's structure and ground state.", "The crystal lies 66 meV per atom above another structure of this formula, a measured one (COD 9012064) in space group R-3m."], "on_the_method": {"known_error": "It leaves out defects, dopants, polarons and two-phonon scattering, and our tests, in which ten mobilities came out 0.7 to 3.2 times those measured, had no run that failed a check, as this one did."}}, "run_times": {"this_property": ["ABINIT, PBEsol search for band valleys with its ground state (10 atoms): 6.9 min on 32 vCPUs (AMD EPYC)."]}}